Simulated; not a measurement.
{"formula": "FeSb2O6", "space_group": "P4_2/mnm", "property": "Bader charges", "method": {"name": "r²SCAN+U (U = 2.5 eV on Fe), with Bader's analysis of the density", "program": "our DFT code", "known_error": "In our tests on over 100 crystals, our DFT code's and VASP's mean charges of an element differed by 0.01 e in the median, and by about 0.3 e at most, in perchlorates, where our DFT code's match a calculation with all the electrons."}, "notes": ["A Bader charge is not an oxidation state: in a salt it's usually smaller, and in an alloy it also counts how the atoms share the space.", "Our own script averages the atoms' charges, and gives any maximum of the density on a bond between two like atoms of a non-metal or metalloid to those atoms.", "Electrons between the atoms, as in an electride, count as an atom's unless the density has a maximum there.", "The values leave out spin–orbit coupling.", "The remaining notes are on the crystal's structure and ground state.", "r²SCAN+U can choose the wrong magnetic order, or give one to a crystal that really has none."], "caution": "The crystal's structure or ground state is in some doubt; see the notes after the results.", "values": {"mean_charges_e": {"Fe": 1.54, "Sb": 3.09, "O": -1.29}, "mean_basin_volumes_Å3": {"Fe": 9.1, "Sb": 9.1, "O": 12.6}}, "structure": {"cell": {"a": 4.688, "c": 9.388}, "sites": [["Fe", "2a", 0, 0, 0], ["Sb", "4e", 0, 0, 0.3322], ["O", "4f", 0.312, 0.312, 0], ["O", "8j", 0.2999, 0.2999, 0.3254]], "relaxed_in": "r²SCAN+U (U = 2.5 eV on Fe)", "starting_structure": "a calculated one from the Materials Project"}, "ground_state": {"method": "r²SCAN+U", "program": "our DFT code", "energy_above_hull_meV_per_atom": 0, "magnetic_order": "antiferromagnetic", "kind_of_order_is_decided_in_this_method": false}, "notes_on_the_results": {"notes": ["The remaining notes are on the crystal's structure and ground state.", "The magnetic order is undecided, since the lowest states are too close to rank with confidence.", "The crystal comes out as a metal with its U, which suits insulators: a U favours moments, and an order of charges or orbitals that would open a gap can be missed."]}, "run_times": {"this_property": ["Our DFT code, r²SCAN+U single point with Bader charges (36 atoms, 216 k-points, spin-polarised): 83 s on 16 vCPUs (AMD EPYC)."]}}